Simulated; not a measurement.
{"formula": "C14H13CuN2O6P", "space_group": "P-1", "property": "orbital make-up of the electronic states", "method": {"name": "r²SCAN+rVV10, with Löwdin's projections of the states", "program": "our DFT code", "known_error": "In our tests on 61 crystals, our DFT code and VASP agreed within 0.05 eV on a centre and 1 point on a share nine times in ten, but another choice of orbitals often changes a share by 10 to 60% of itself, and typically moves a centre by 0.1 eV, or by 0.3 for an early metal's d and 0.7 for a metal's p."}, "notes": ["Our DFT code projects the states on free atoms' orbitals, made orthogonal by Löwdin's method, and our own script averages over energy, so counts and shares are approximate.", "A shell's centre is the mean energy of the middle 80% of its filled states, over all its element's atoms, and its marks are the means around their 10% and 90% points. Its count includes its share of the bonds, so a formally empty shell has one too.", "Energies are from the valence-band top, and states are counted down to −12 eV. A shell may have gaps between its marks, so its centre is a mean and needn't be a level. Weight in a distant band can pull a mark far out, and the centre too.", "The shares of the highest filled and the lowest empty state are means over any states that are degenerate with them. Those within 0.3 eV can differ, since a flatter band nearby can outweigh that state.", "The rest of the states lies in shells that aren't named, such as most elements' outer s, or in no orbital, as between the atoms. Most metals' empty p shells aren't projected on, so their neighbours' counts and shares take in part of that weight.", "The remaining notes are on the crystal's structure and ground state.", "r²SCAN binds monovalent Cu in oxides too weakly against divalent Cu and the metal, by about 0.1 eV for each Cu atom in our test against measurement. So it makes Cu₂O unstable against CuO and Cu, though the real one is stable.", "Without a U, the gap in r²SCAN+rVV10 of a compound with moments on an open d shell can be several times too narrow.", "r²SCAN+rVV10 can choose the wrong magnetic order, or give one to a crystal that really has none."], "caution": "Some of these results are doubtful; see the notes after them.", "structure": {"cell": {"a": 7.883, "b": 8.589, "c": 11.898, "alpha": 109.95, "beta": 102.96, "gamma": 104.13}, "sites": [["N", "2i", 0.0228, 0.3302, 0.289], ["N", "2i", 0.1809, 0.8741, 0.6326], ["H", "2i", 0.0306, 0.8319, 0.2873], ["H", "2i", 0.057, 0.4029, 0.1458], ["H", "2i", 0.1582, 0.0361, 0.2115], ["H", "2i", 0.2563, 0.4263, 0.7646], ["H", "2i", 0.3245, 0.0583, 0.4474], ["H", "2i", 0.2892, 0.5258, 0.0217], ["H", "2i", 0.3622, 0.6417, 0.2809], ["H", "2i", 0.3585, 0.0439, 0.2167], ["H", "2i", 0.3572, 0.1691, 0.0863], ["H", "2i", 0.4166, 0.0769, 0.6714], ["H", "2i", 0.4464, 0.6235, 0.6912], ["H", "2i", 0.4449, 0.3936, 0.1097], ["H", "2i", 0.4896, 0.7029, 0.5129], ["Cu", "2i", 0.2237, 0.8603, 0.8013], ["C", "2i", 0.0183, 0.7518, 0.546], ["C", "2i", 0.0434, 0.2705, 0.5809], ["C", "2i", 0.0715, 0.8443, 0.3843], ["C", "2i", 0.0908, 0.3593, 0.4118], ["C", "2i", 0.119, 0.4297, 0.2446], ["C", "2i", 0.2045, 0.2252, 0.9418], ["C", "2i", 0.2144, 0.4085, 0.6665], ["C", "2i", 0.236, 0.9702, 0.4744], ["C", "2i", 0.2589, 0.494, 0.4974], ["C", "2i", 0.2875, 0.9812, 0.5981], ["C", "2i", 0.2896, 0.5652, 0.3227], ["C", "2i", 0.3171, 0.5173, 0.6267], ["C", "2i", 0.3591, 0.5985, 0.4489], ["C", "2i", 0.3854, 0.2566, 0.039], ["P", "2i", 0.4389, 0.7893, 0.029], ["O", "2i", 0.1029, 0.0674, 0.869], ["O", "2i", 0.1632, 0.3569, 0.9374], ["O", "2i", 0.2685, 0.7638, 0.9259], ["O", "2i", 0.2887, 0.1032, 0.263], ["O", "2i", 0.3874, 0.6545, 0.0873], ["O", "2i", 0.4761, 0.0257, 0.8625]], "relaxed_in": "r²SCAN+rVV10", "starting_structure": "a measured one from the Crystallography Open Database"}, "values": {"filled_shells": {"N 2p": {"electrons_per_atom": 3.6, "centre_eV": -5.27, "lower_mark_eV": -10.3, "upper_mark_eV": -1.7}, "H 1s": {"electrons_per_atom": 0.6, "centre_eV": -6.15, "lower_mark_eV": -9.7, "upper_mark_eV": -3.4}, "Cu 3d": {"electrons_per_atom": 9.2, "centre_eV": -1.98, "lower_mark_eV": -4.5, "upper_mark_eV": -0.4}, "C 2p": {"electrons_per_atom": 2.7, "centre_eV": -5.26, "lower_mark_eV": -9.5, "upper_mark_eV": -1.6}, "P 3p": {"electrons_per_atom": 1.2, "centre_eV": -5.84, "lower_mark_eV": -8.0, "upper_mark_eV": -2.9}, "O 2p": {"electrons_per_atom": 4.9, "centre_eV": -3.45, "lower_mark_eV": -7.4, "upper_mark_eV": -1.0}}, "shares_within_0.3_eV_of_the_valence_band_top_percent": {"Cu 3d": 43, "O 2p": 32, "N 2p": 12, "C 2p": 5, "H 1s": 1, "the rest": 7}, "shares_within_0.3_eV_of_the_conduction_band_bottom_percent": {"Cu 3d": 62, "N 2p": 13, "O 2p": 12, "C 2p": 3, "H 1s": 1, "P 3p": 1, "the rest": 9}, "shares_of_the_highest_filled_state_percent": {"Cu 3d": 50, "O 2p": 37, "C 2p": 5, "N 2p": 3, "the rest": 4}, "shares_of_the_lowest_empty_state_percent": {"Cu 3d": 61, "N 2p": 13, "O 2p": 12, "C 2p": 3, "H 1s": 1, "P 3p": 1, "the rest": 9}}, "ground_state": {"method": "r²SCAN+rVV10", "program": "our DFT code", "energy_above_hull_meV_per_atom": 198, "magnetic_order": "antiferromagnetic", "kind_of_order_is_decided_in_this_method": false}, "notes_on_the_results": {"notes": ["What a shell has below the lowest energy that is counted, as in the 2s bands of N, O and F, is left out, so its count can be short. That limit may run through a band here, so the marks and centres of N 2p may depend on it.", "The remaining notes are on the crystal's structure and ground state.", "Its volume ends 5% smaller than in the measured structure from which it began. The calculation leaves out thermal and zero-point expansion.", "The magnetic order is undecided, since the lowest states are too close to rank with confidence.", "The gap depends on the order: in r²SCAN+rVV10 and on the same k-points, another state, with a net moment of 1.0 μB per formula unit, has a gap that is 0.07 eV narrower."]}, "run_times": {"this_property": ["Our DFT code, r²SCAN+rVV10 single point with density of states (74 atoms, 48 k-points, 336-point k-mesh for the density of states, spin-polarised): 16 min on 16 vCPUs (AMD EPYC)."]}}